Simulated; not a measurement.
{"formula": "Au2AgGe", "space_group": "P4/mmm", "property": "electric field gradients and quadrupole couplings", "method": {"name": "r²SCAN", "program": "dft", "known_error": "These runs use's own PAW data, which differ from the ground state's."}, "notes": ["The gradients are for atoms at rest. Vzz is the tensor's principal value of largest size. A coupling is the size of eQVzz/h, for the isotope's tabulated quadrupole moment Q (Stone, IAEA, INDC(NDS)-0833, 2021).", "Spin–orbit coupling is left out, which can move the gradients at and beside Au. In our tests it moved some heavy elements' by next to nothing, and Bi's in Bi₂Se₃ by over half."], "caution": "Some of these results are doubtful; see the notes after them.", "values": {"sites": {"Au": {"Vzz_1e21_V_per_m2": -17.1, "asymmetry": 0.0, "Vzz_axis": "along c (towards a neighbouring Au)", "isotope": "197Au", "quadrupole_coupling_size_MHz": 227, "highest_NQR_line_MHz": 113}, "Ag": {"Vzz_1e21_V_per_m2": 2.71, "asymmetry": 0.0}, "Ge": {"Vzz_1e21_V_per_m2": -5.37, "asymmetry": 0.0, "isotope": "73Ge", "quadrupole_coupling_size_MHz": 25.4, "highest_NQR_line_MHz": 4.24}}}, "structure": {"cell": {"a": 3.517, "c": 5.74}, "sites": [["Au", "2g", 0, 0, 0.251], ["Ag", "1c", 0.5, 0.5, 0], ["Ge", "1d", 0.5, 0.5, 0.5]], "relaxed_in": "r²SCAN", "starting_structure": "a calculated one from the Alexandria database"}, "ground_state": {"method": "r²SCAN", "program": "dft", "energy_above_hull_meV_per_atom": 128, "magnetic_order": "none"}, "notes_on_the_results": {"notes": ["By Löwdin's projections in the DFT code, Au's d orbitals hold 9.70 electrons, and dxy + dx²−y² − (dxz + dyz)/2 − dz² is +0.01, with z along the axis of Vzz. These counts move charge from anions to cations, so they compare only between sites with like neighbours, and to about 0.03 electron. A positive imbalance makes Vzz more positive, but uneven p orbitals, which aren't counted, often outweigh it.", "The gradient at Au is less sure than the known error says. Those of linear gold(I) were 11 to 38% too small, and those of square-planar gold(III) up to 1.9 mm/s off, most of all where the measured one is near zero.", "At Ag and Ge, a coarser mesh of k-points may change the gradient by up to a quarter, or by 0.04 × 10²¹ V/m² where it is small."]}, "run_times": {"this_property": ["r²SCAN single point with electric field gradients (4 atoms, 13,754 k-points): 86 s on 4 vCPUs (Intel Xeon).", "r²SCAN single point with electric field gradients on a coarser k-mesh as a check (4 atoms, 5,488 k-points): 53 s on 4 vCPUs (Intel Xeon).", "r²SCAN single point (4 atoms, 3,072 k-points): 24 s on 4 vCPUs (Intel Xeon).", "Together these used 11 vCPU-minutes."]}}